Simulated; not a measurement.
{"property": "hyperfine couplings of a paramagnetic defect, as ESR and ENDOR would see them", "host": "tetragonal SrTiO₃", "formula": "SrTiO3", "defect": "a vacancy of Ti", "symbol": "v_Ti", "charge": -3, "spin_S": "1/2", "method": "Every coupling is calculated by DFT, and not measured, in the plane-wave PAW program VASP 6.6.1 (a patched build), with the tensors as in Szász, Hornos, Marsman and Gali (Phys. Rev. B 88, 075202). Each is under its method's name: the screened hybrid HSE06; DD-PBE0, an unscreened hybrid with a share of 1/ε∞ = 0.177 of exact exchange (with ε∞ from r²SCAN in our DFT code); the meta-GGA r²SCAN; or the GGA PBEsol. With less exact exchange a trapped carrier tends to spread further. The cell has 130 sites, on r²SCAN's lattice from our DFT code, with the Γ point alone, a cutoff of 400 eV and the PAW files O, Sr_sv_GW and Ti_sv. The starting structure and the spin came from an earlier search over sites, shapes and spins, in r²SCAN and HSE06 in our DFT code. HSE06 relaxed it at that spin, aiming at forces under 0.05 eV/Å. Each method was then made self-consistent at that one structure and spin, from HSE06's orbitals. The contact term includes VASP's perturbative term for the core's polarisation at O and Ti, which VASP finds with a GGA's potential in every method. It leaves out the frozen core's polarisation at Sr. The calculation is scalar-relativistic, with no spin–orbit coupling, and so has no g shift and no orbital term. It has no vibrations either. Nuclear spins, moments and abundances are from EasySpin's table, after Stone (IAEA INDC(NDS)-0658 and 0650).", "lab_check": "For nuclei other than transition-metal guests' own, the method passed its check against 73 measured couplings of 45 centres: HSE06's median error in a coupling's size was 7%, with 65 within 30%. DD-PBE0's was 7%, r²SCAN's 10% and PBEsol's 19%. HSE06's median error in 16 measured quadrupole couplings' sizes was 8%, and 58 of 71 centres had the point group of their source's model. Signs weren't checked, and many of the measured values were read from abstracts or from others' tables. Another 8 measured centres have no finished calculation.", "known_error": "In tests in HSE06 on a few centres, the largest coupling of the atom with the most spin changed by up to 7% in a cell twice as large (5 centres, in SiC, AlN, Si₃N₄ and HfO₂), by up to 3% with a higher cutoff and finer grids (9 centres), and by under 1% when relaxed further (10). In the first two of those tests, weaker couplings changed by up to 11% and 6%. All of those were at the Γ point. For five more centres in smaller cells of InGaZnO₄, In₂O₃ and ZnO, three of them at a mean-value point, the higher cutoff and finer grids changed none by over 4%. In narrower gaps the spin reaches further, and the errors are larger: for Se⁺ in Si, in PBEsol, 512 sites on a mesh changed the nearest Si's coupling by about 20%, and a weaker one by over a factor of two. Each PAW file was tested on a few small radicals or free ions, against all-electron X2C in PySCF in the same functional, with the coupling's operator by our own code. Each isotope below has VASP's error in a for the worst test with s-like spin, and for the worst with pure p or d spin, whose a comes from polarisation alone, where there was such a test. Those errors are percentages of the all-electron HSE06 value, and a positive one lies on the side away from zero. With p or d spin, much of r²SCAN's and PBEsol's difference from HSE06 in a is this error in the core's treatment, so b and the atoms' spins compare the functionals more fairly. The field gradients weren't tested in that way. Quadrupole couplings of B, Zn, Ga, Ge and In may be somewhat off. Searching 61 defects again, with three times the random moves, found a lower state at 7 of their 183 stable charges (4%).", "definitions": "Couplings are for H = S·A·I, with the state's whole spin S, and include the sign of the isotope's magnetic moment. The isotropic part a is the contact term. The axial part b is half of the dipolar principal value of largest size, so an axial tensor has a + 2b along its axis and a − b across it. At g = 2, 28.0 MHz splits a line by 1 mT. Vzz is the electric field gradient's principal value of largest size, and η is |Vxx − Vyy|/|Vzz|. In the methods other than HSE06, b and Vzz are from the principal values whose axes lie nearest to HSE06's. An atom's spin is the net spin, in electrons, of all the space that is nearer to it than to any other atom, so a vacancy's is shared among its neighbours. The parts by angular momentum are those within its PAW sphere, which misses much of a diffuse orbital and can take in some of a neighbour's. Places are in Å from the defect's middle. They and the axes are in the Cartesian frame of the primitive cell below. A small v is a vacancy.", "notes": ["In the search this charge was never the lowest, at any Fermi level in the gap, so it would be seen only out of equilibrium, as after light or irradiation.", "A list of an atom's neighbours stops at twelve, so more can lie within its range of lengths.", "In the search for starts, HSE06's perfect cell of this host gained energy by distorting, so some of the distortion here may be the host's own."], "structure_in_HSE06": {"in_words": "A 6-fold site of Ti is empty.", "atoms_as_element_x_y_z_spin": ["O 0.02 0.00 -2.11 0.00", "O 1.31 -1.66 0.05 0.01", "O 1.61 1.39 0.04 0.00", "O -0.06 -0.04 2.13 0.00", "O -1.35 1.67 -0.05 0.00", "O -1.80 -1.21 0.02 0.72", "Sr 0.00 2.55 1.84 0.00", "Sr 2.59 -0.07 1.85 0.00", "Sr 0.02 2.59 -1.88 0.00", "Sr 2.60 -0.05 -1.87 0.00", "Sr -2.68 0.02 -1.91 0.00", "Sr -2.70 0.01 1.93 0.00", "Sr 0.00 -2.70 -1.94 0.00", "Sr -0.01 -2.71 1.93 0.00", "O -4.12 -1.46 0.05 0.27"]}, "spin_on_all_atoms_by_element": {"HSE06": {"O": 1.05, "Sr": -0.01, "Ti": -0.04}, "DD-PBE0": {"O": 1.05, "Sr": -0.01, "Ti": -0.04}, "r²SCAN": {"O": 1.05, "Sr": -0.01, "Ti": -0.04}, "PBEsol": {"O": 1.04, "Sr": 0.0, "Ti": -0.04}}, "isotopes": {"¹⁷O": {"I": "5/2", "γ/2π_MHz/T": -5.774, "Q_barn": -0.0256, "natural_abundance_percent": 0.038, "tests_on_radicals": {"with s-like spin": {"all_electron_a_in_HSE06_MHz": -275, "VASP's_error_percent": {"HSE06": 3, "r²SCAN": 15, "PBEsol": 6}}, "with pure p spin": {"all_electron_a_in_HSE06_MHz": -58.8, "VASP's_error_percent": {"HSE06": 5, "r²SCAN": 69, "PBEsol": 19}}, "VASP's_error_in_b_in_HSE06_percent": 2}}, "⁴⁷Ti": {"I": "5/2", "γ/2π_MHz/T": -2.404, "Q_barn": 0.302, "natural_abundance_percent": 7.44, "tests_on_radicals": {"with pure d spin": {"all_electron_a_in_HSE06_MHz": 54.8, "VASP's_error_percent": {"HSE06": 21, "r²SCAN": -7}}, "with s-like spin": {"all_electron_a_in_HSE06_MHz": -40.1, "VASP's_error_percent": {"HSE06": -18, "r²SCAN": 28, "PBEsol": -20}}, "VASP's_error_in_b_in_HSE06_percent": 6}}, "⁸⁷Sr": {"I": "9/2", "γ/2π_MHz/T": -1.851, "Q_barn": 0.305, "natural_abundance_percent": 7.0, "tests_on_radicals": {"with s-like spin": {"all_electron_a_in_HSE06_MHz": -405, "VASP's_error_percent": {"HSE06": -2, "r²SCAN": 24, "PBEsol": -1}}, "VASP's_error_in_b_in_HSE06_percent": 8}}}, "about_the_shells": "No symmetry was imposed on the runs. The approximate point group has those of the crystal's operations that keep the nearby atoms within 0.07 Å (0.2 Å in a flexible network, if its bonds match), and the main spins and their couplings within 15%, in HSE06 or on a mesh if one was run. Spins and tensors are averaged over it, since the supercell and its k-point often have less symmetry than the defect. Where they split like nuclei by more than that, the group found is too low. A shell is the nuclei of one element that lie about as far from the defect's middle and whose principal values match within about 5% of the largest, by symmetry or by chance. Its values are their mean, and its place, neighbours and axis are those of one of them. Only the defect's own atoms, those with the most spin and the most strongly coupled are given, and none that lies nearly as close to the defect's image in the next cell. The values are for one frozen structure, whose spin can be gathered on fewer atoms than ESR finds. A real centre that hops or tunnels between like distortions shows their average, and one on another of the host's sites may differ.", "approximate_point_group": "C1", "shells": [{"nucleus": "¹⁷O", "count": 1, "role": "the one with the most spin in HSE06", "place_Å": "-1.80 -1.21 0.02", "neighbours": "1 Ti at 1.94 Å and 4 Sr at 2.44 to 3.05 Å", "spin_on_each_atom": {"HSE06": 0.722, "DD-PBE0": 0.684, "r²SCAN": 0.663, "PBEsol": 0.567}, "spin_in_its_sphere_in_HSE06": {"s": 0.01, "p": 0.592}, "isotropic_a_MHz": {"HSE06": -34.7, "DD-PBE0": -28.5, "r²SCAN": -73.1, "PBEsol": -17.7}, "core's_part_of_a_in_HSE06_MHz": 94.5, "axial_b_MHz": {"HSE06": -109, "DD-PBE0": -104, "r²SCAN": -101, "PBEsol": -83.7}, "principal_values_in_HSE06_MHz": [-253, 74.9, 73.7], "axis_of_b_in_HSE06": "1.00 -0.09 -0.01", "quadrupole_coupling_eQVzz/h_MHz": {"HSE06": -12.8, "DD-PBE0": -12.0, "r²SCAN": -11.6, "PBEsol": -9.42}, "η_in_HSE06": 0.06}, {"nucleus": "¹⁷O", "count": 1, "place_Å": "-4.12 -1.46 0.05", "from_the_nearest_atom_with_the_most_spin_Å": 2.33, "neighbours": "2 Ti at 1.97 to 2.07 Å and 3 Sr at 2.70 to 2.80 Å", "spin_on_each_atom": {"HSE06": 0.271, "DD-PBE0": 0.29, "r²SCAN": 0.29, "PBEsol": 0.312}, "spin_in_its_sphere_in_HSE06": {"s": 0.008, "p": 0.236}, "isotropic_a_MHz": {"HSE06": -49.3, "DD-PBE0": -44.2, "r²SCAN": -60.5, "PBEsol": -32.8}, "core's_part_of_a_in_HSE06_MHz": 38.5, "axial_b_MHz": {"HSE06": -44.1, "DD-PBE0": -46.7, "r²SCAN": -46.6, "PBEsol": -47.8}, "principal_values_in_HSE06_MHz": [-138, -5.6, -4.69], "axis_of_b_in_HSE06": "0.93 0.37 -0.02", "quadrupole_coupling_eQVzz/h_MHz": {"HSE06": -4.1, "DD-PBE0": -4.43, "r²SCAN": -4.33, "PBEsol": -4.65}, "η_in_HSE06": 0.45}, {"nucleus": "¹⁷O", "count": 1, "place_Å": "-6.92 -1.28 -0.02", "from_the_nearest_atom_with_the_most_spin_Å": 5.12, "neighbours": "2 Ti at 1.90 to 2.06 Å and 3 Sr at 2.68 to 2.83 Å", "spin_on_each_atom": {"HSE06": 0.018, "DD-PBE0": 0.022, "r²SCAN": 0.027, "PBEsol": 0.041}, "spin_in_its_sphere_in_HSE06": {"s": 0.001, "p": 0.016}, "isotropic_a_MHz": {"HSE06": -3.12, "DD-PBE0": -3.17, "r²SCAN": -5.16, "PBEsol": -3.26}, "core's_part_of_a_in_HSE06_MHz": 2.57, "axial_b_MHz": {"HSE06": -3.03, "DD-PBE0": -3.68, "r²SCAN": -4.41, "PBEsol": -6.32}, "principal_values_in_HSE06_MHz": [-9.17, -0.11, -0.08], "axis_of_b_in_HSE06": "0.89 -0.45 0.02", "quadrupole_coupling_eQVzz/h_MHz": {"HSE06": -1.02, "DD-PBE0": -0.92, "r²SCAN": -0.87, "PBEsol": -0.91}, "η_in_HSE06": 0.61}, {"nucleus": "¹⁷O", "count": 1, "place_Å": "-1.20 -3.94 0.00", "from_the_nearest_atom_with_the_most_spin_Å": 2.79, "neighbours": "2 Ti at 1.88 to 2.05 Å and 2 Sr at 2.58 to 2.60 Å", "spin_on_each_atom": {"HSE06": 0.014, "DD-PBE0": 0.016, "r²SCAN": 0.018, "PBEsol": 0.023}, "spin_in_its_sphere_in_HSE06": {"p": 0.014}, "isotropic_a_MHz": {"HSE06": -2.82, "DD-PBE0": -2.43, "r²SCAN": -3.25, "PBEsol": -1.66}, "core's_part_of_a_in_HSE06_MHz": 2.27, "axial_b_MHz": {"HSE06": -3.13, "DD-PBE0": -3.28, "r²SCAN": -3.68, "PBEsol": -4.13}, "principal_values_in_HSE06_MHz": [-9.07, 0.69, -0.08], "axis_of_b_in_HSE06": "-0.14 0.99 -0.03", "quadrupole_coupling_eQVzz/h_MHz": {"HSE06": -1.46, "DD-PBE0": -1.38, "r²SCAN": -1.34, "PBEsol": -1.19}, "η_in_HSE06": 0.37}, {"nucleus": "⁴⁷Ti", "count": 1, "place_Å": "-2.77 -2.90 -0.04", "from_the_nearest_atom_with_the_most_spin_Å": 1.94, "neighbours": "6 O at 1.86 to 2.06 Å", "spin_on_each_atom": {"HSE06": -0.036, "DD-PBE0": -0.034, "r²SCAN": -0.033, "PBEsol": -0.025}, "spin_in_its_sphere_in_HSE06": {"s": -0.002, "p": -0.002, "d": -0.037}, "isotropic_a_MHz": {"HSE06": 3.96, "DD-PBE0": 3.73, "r²SCAN": 5.73, "PBEsol": 3.39}, "core's_part_of_a_in_HSE06_MHz": -1.94, "axial_b_MHz": {"HSE06": -0.47, "DD-PBE0": -0.5, "r²SCAN": -0.54, "PBEsol": -0.64}, "principal_values_in_HSE06_MHz": [4.79, 4.08, 3.03], "axis_of_b_in_HSE06": "0.74 0.67 0.01", "quadrupole_coupling_eQVzz/h_MHz": {"HSE06": 27.4, "DD-PBE0": 27.3, "r²SCAN": 27.4, "PBEsol": 27.1}, "η_in_HSE06": 0.58}, {"nucleus": "⁸⁷Sr", "count": 2, "place_Å": "-2.70 0.01 1.93", "from_the_nearest_atom_with_the_most_spin_Å": 2.44, "neighbours": "12 O at 2.44 to 2.97 Å", "spin_on_each_atom": {"HSE06": -0.004, "DD-PBE0": -0.004, "r²SCAN": -0.004, "PBEsol": -0.003}, "spin_in_its_sphere_in_HSE06": {"s": -0.002, "d": -0.004}, "isotropic_a_MHz": {"HSE06": 3.33, "DD-PBE0": 3.15, "r²SCAN": 4.44, "PBEsol": 2.56}, "axial_b_MHz": {"HSE06": -0.27, "DD-PBE0": -0.26, "r²SCAN": -0.24, "PBEsol": -0.24}, "principal_values_in_HSE06_MHz": [3.71, 3.5, 2.79], "axis_of_b_in_HSE06": "-0.52 0.27 0.81", "quadrupole_coupling_eQVzz/h_MHz": {"HSE06": -30.2, "DD-PBE0": -31.1, "r²SCAN": -32.5, "PBEsol": -32.9}, "η_in_HSE06": 0.73}, {"nucleus": "⁴⁷Ti", "count": 1, "place_Å": "-5.55 0.03 -0.02", "from_the_nearest_atom_with_the_most_spin_Å": 3.94, "neighbours": "6 O at 1.85 to 2.07 Å", "spin_on_each_atom": {"HSE06": -0.005, "DD-PBE0": -0.006, "r²SCAN": -0.007, "PBEsol": -0.007}, "spin_in_its_sphere_in_HSE06": {"d": -0.006}, "isotropic_a_MHz": {"HSE06": 0.92, "DD-PBE0": 1.0, "r²SCAN": 1.8, "PBEsol": 1.37}, "core's_part_of_a_in_HSE06_MHz": -0.34, "axial_b_MHz": {"HSE06": -0.29, "DD-PBE0": -0.32, "r²SCAN": -0.32, "PBEsol": -0.41}, "principal_values_in_HSE06_MHz": [1.25, 1.16, 0.35], "axis_of_b_in_HSE06": "-0.64 0.77 -0.03", "quadrupole_coupling_eQVzz/h_MHz": {"HSE06": -7.92, "DD-PBE0": -8.0, "r²SCAN": -8.13, "PBEsol": -7.85}, "η_in_HSE06": 0.32}, {"nucleus": "⁸⁷Sr", "count": 2, "place_Å": "0.00 -2.70 -1.94", "from_the_nearest_atom_with_the_most_spin_Å": 3.05, "neighbours": "12 O at 2.60 to 3.05 Å", "spin_on_each_atom": {"HSE06": 0.0, "DD-PBE0": 0.0, "r²SCAN": 0.0, "PBEsol": 0.0}, "spin_in_its_sphere_in_HSE06": {"s": -0.001}, "isotropic_a_MHz": {"HSE06": 0.82, "DD-PBE0": 0.84, "r²SCAN": 1.2, "PBEsol": 0.93}, "axial_b_MHz": {"HSE06": -0.18, "DD-PBE0": -0.17, "r²SCAN": -0.15, "PBEsol": -0.12}, "principal_values_in_HSE06_MHz": [0.99, 0.99, 0.46], "axis_of_b_in_HSE06": "0.63 -0.57 -0.52", "quadrupole_coupling_eQVzz/h_MHz": {"HSE06": 19.1, "DD-PBE0": 18.5, "r²SCAN": 18.7, "PBEsol": 16.4}, "η_in_HSE06": 0.51}], "agreement_between_methods": {"about": "Each is against HSE06. The overlap is 1 − Σ|s − s′|/Σ(|s| + |s′|) over all atoms, and is 1 where their spins are the same. The counts and the mean are over the shells above that have a principal value of 5 MHz or more in HSE06, and the mean is of the changes' sizes, in the principal value whose axis lies nearest to that of HSE06's largest.", "DD-PBE0": {"overlap_of_the_atoms'_spins": 0.97, "shells_with_the_same_sign_of_a": "4 of 4", "same_strongest_shell": true, "mean_change_in_the_largest_principal_value_percent": 6}, "r²SCAN": {"overlap_of_the_atoms'_spins": 0.94, "shells_with_the_same_sign_of_a": "4 of 4", "same_strongest_shell": true, "mean_change_in_the_largest_principal_value_percent": 22}, "PBEsol": {"overlap_of_the_atoms'_spins": 0.86, "shells_with_the_same_sign_of_a": "4 of 4", "same_strongest_shell": true, "mean_change_in_the_largest_principal_value_percent": 29}}, "host_crystal": {"space_group": "I4/mcm", "primitive_cell_Å": ["-5.5178 0.0000 0.0000", "0.0000 -5.5178 0.0000", "2.7589 2.7589 3.9129"], "supercell_matrix": [[-2, 1, 0], [-1, -1, 1], [2, 1, 3]], "nearest_image_Å": 12.3}, "run_times": ["a rough start in PBEsol or PBEsol+U, an HSE06 relaxation, and the couplings in HSE06 and then in the three other methods, in VASP (129 atoms): 7,206 s on 16 vCPUs (AMD EPYC)."]}